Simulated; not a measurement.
{"formula": "CaMn3Ga4O12", "space_group": "Im-3", "property": "magnetic ground state among collinear orders", "method": {"name": "r²SCAN+U (U = 1.7 eV on Mn)", "program": "dft", "known_error": "On oxides and halides with a U in our tests, it told rightly whether a magnet has a net moment or is an antiferromagnet in 158 of 184, missed measured ordered moments by 0.3 μB on average, and gave an order to 10 of 11 that really have none. Its competing phases and elements may have used any of our builds. Put on one zero, their energies agreed within 0.13 meV per atom in nine of ten, but about one magnetic run in fifty ended in another state."}, "notes": ["The moments are spins alone, and a site's is that within a sphere whose radius is about 0.4 of its atom's shortest bond.", "The polarisation is averaged over about 0.1 eV."], "caution": "Some of these results are doubtful; see the notes after them.", "values": {"magnetic_order": "ferromagnetic", "kind_of_order_is_decided_in_this_method": true, "net_moment_μB_per_formula_unit": 11.0, "magnetisation_T": 0.64, "site_moments_μB": {"Mn": 3.28, "O": -0.06}, "spin_polarisation_at_fermi_level_percent": 100, "whole_band_gap_of_the_insulating_spin_eV": 4.01, "list_of_orders": [{"order": "parallel spins", "energy_meV_per_magnetic_atom": 0}, {"order": "spins opposed in 1/6 of the Mn–Mn pairs at 3.68 Å and 1/3 at 5.21 Å", "energy_meV_per_magnetic_atom": 13.4}, {"order": "spins opposed in 2/3 of the Mn–Mn pairs at 3.68 Å and 2/3 at 5.21 Å", "energy_meV_per_magnetic_atom": 22}, {"order": "spins opposed in 1/3 of the Mn–Mn pairs at 3.68 Å and half at 5.21 Å", "energy_meV_per_magnetic_atom": 23}, {"order": "spins opposed in all of the Mn–Mn pairs at 3.68 Å and none at 5.21 Å", "energy_meV_per_magnetic_atom": 33}]}, "structure": {"cell": {"a": 7.363}, "sites": [["Ca", "2a", 0, 0, 0], ["Mn", "6b", 0, 0.5, 0.5], ["Ga", "8c", 0.25, 0.25, 0.25], ["O", "24g", 0, 0.1775, 0.3114]], "relaxed_in": "r²SCAN+U (U = 1.7 eV on Mn)", "starting_structure": "a calculated one from the Alexandria database"}, "ground_state": {"method": "r²SCAN+U", "program": "dft", "energy_above_hull_meV_per_atom": 97}, "notes_on_the_results": {"notes": ["By their coarse meshes of k-points, the list's energies can be several meV off.", "This is the lowest state found from six collinear starts. The list's distances and energies, per Mn, are from rougher runs with fewer k-points, on the structure relaxed from parallel spins. With the two compared states relaxed and with the full k-points, the best other state of short period (spins opposed in 2/3 of the pairs at 3.68 Å and 2/3 at 5.21 Å) lies 20 meV per Mn higher. An order that turns over less often, as with two layers up and two down, or unevenly, as with one spin in four, lies closer to parallel spins, at +10.9 meV per Mn with the full k-points, but isn't counted as the best other state. The list leaves out further states, from +30 up.", "The electrons with a U may settle in several states, and this is the lowest that a search found in this cell.", "The ground state's Fermi level lies about 0.2 eV below a gap of about 2.7 eV, with 1 hole between them for every 20 atoms. A functional without exact exchange, or a high symmetry, can spread out a carrier that the real crystal traps. It is a half-metal, with its gap in the minority spin.", "The crystal comes out as a metal with its U, which suits insulators: a U favours moments, and an order of charges or orbitals that would open a gap can be missed."]}}